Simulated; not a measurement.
{"material": "amorphous TiO₂", "defect": "Br in place of O", "method": "These results are calculated by density functional theory, in the hybrid HSE06 unless a key names another functional. The film is modelled by 6 periodic cells, with no surface, which were chosen from 8 for a low energy and a wide gap. First the learned potential PET-MAD-S 1.6 quenched them from the melt at about 50 K/ps, with springs to keep hot anions from pairing. r²SCAN then aged each by keeping whichever of over 100 local disturbances lowered it, and r²SCAN+rVV10 relaxed it to zero stress. Plain r²SCAN then relaxed its atoms once more. Each site is a random O atom of a cell. The film only relaxes about the defect, and isn't melted or annealed with it, so an impurity that was there during growth may be bonded otherwise. Our plane-wave PAW DFT code relaxed each charge at fixed volume and spin, first in r²SCAN (500 eV) from distorted starts and from the neighbouring charges' structures, and then in HSE06 (450 eV) from the best of those, at Γ. Spin–orbit coupling and zero-point motion are left out. Charged cells have Kumagai and Oba's correction, and vertical levels that of Gake et al., both in our own code, with the film's dielectric constants from perturbation theory in r²SCAN, at Γ in one to three of its cells.", "known_error": "In our tests, mostly on vacancies, H and main-group guests in oxides and nitrides, a site's thermodynamic level in HSE06 moved by 0.05 eV in VASP at the same structures (root mean square), by 0.2 in a cell four times as large, and by 0.2 with 60% more starts, which moved a mean of six sites by 0.1. Most hardly moved, and a few by 1 eV or more. Those starts moved HSE06's vertical levels by 0.4 eV, and formation energies in both HSE06 and r²SCAN by 0.2, apart from two sites in Si₃N₄. Where we compared them, HSE06's gaps of such cells lay from about 1.5 eV under measured ones (SiO₂ and AlN) to about 1 over (Nb₂O₅), so whether a level near an edge is in a real film's gap isn't settled.", "check_against_measurements": "In HSE06, eleven vertical levels in amorphous oxides were 0.9 eV from measured absorption, photoemission and detrapping energies (root mean square), which misses our bar of 0.6, though an absorption also has the attraction that these leave out. The error in a change was 1.2 eV, against 2.1 for predicting none. HSE06's thermodynamic levels in two silicate glasses failed against redox potentials in melts: under 80% of pairs were in order, and changes were worse than predicting none. A melt compensates each charge and these cells don't, and the errors follow the defect's charge, by about 1 eV for each unit.", "definitions": "A level is the Fermi level at which two relaxed charges are equal in energy, whatever barrier lies between them. A vertical level keeps the atoms of its first charge, and has no attraction between electron and hole. Each method's edges are its own highest filled and lowest empty levels of the same cell with nothing added. They can be tail states, and they and the film's own traps can lie on the miscoordinated atoms that a fast quench leaves. U is the level at which a charge gains an electron less that at which it loses one. It is given only at sites where every carrier is on or beside the defect, so its mean needn't be the difference of the mean levels. A carrier counts as spread if under about half of it lies in a sphere of 15 atoms' volume. So small a cell can't hold a shallow, hydrogen-like state. A state with no unpaired electron is spin-restricted. Each method has its own state of each charge, which is the lowest that it found, except that one with a spread carrier has to be 0.7 eV lower to count, and one with a carrier trapped elsewhere 0.5 eV. Charges that weren't tried can be lower, as the film itself can trap further carriers. A bond is any contact within 0.45 Å of the covalent radii's sum that no third atom bridges at over 80°. Formation energies have the Fermi level at the method's own valence edge, and exchange atoms with solid Br₂ and O₂ molecules. They leave out what the glass itself gained, where undoing the defect shows a gain. An atom's spin or share is that in its Voronoi cell.", "charges_tried": ["+1", "0", "−1"], "site": "3 of 6", "place_angstrom": [6.76, 10.45, 10.22], "bonds_of_the_O_that_was_there_in_r2scan": "Ti at 1.90, Ti at 1.91, Ti at 2.01 Å", "the_host_cells_atoms_by_number_of_bonds_in_r2scan": {"O": {"2": 15, "3": 51, "4": 6}, "Ti": {"5": 11, "6": 23, "7": 2}}, "structure_before_relaxing_made_from_the_r2scan_host": {"lattice_angstrom": [[10.487, 0.106, 0.014], [0.114, 10.981, 0.241], [0.017, 0.239, 10.713]], "positions_angstrom": {"O1": [5.53, 4.83, 2.28], "O2": [4.77, 5.55, 10.15], "O3": [4.25, 8.07, 8.54], "O4": [6.57, 1.28, 1.33], "O5": [2.35, 3.66, 6.35], "O6": [2.44, 10.53, 4.53], "O7": [7.01, 5.62, 9.1], "O8": [0.89, 9.74, 0.11], "O9": [2.96, 9.18, 2.09], "O10": [5.14, 6.14, 7.32], "O11": [2.54, 11.28, 7.85], "O12": [1.26, 11.02, 2.43], "O13": [10.51, 5.24, 1.99], "O14": [5.25, 8.4, 5.93], "O15": [8.03, 5.24, 6.68], "O16": [10.33, 3.77, 10.89], "O17": [1.51, 1.32, -0.18], "O18": [10.34, 4.93, 7.31], "O19": [3.52, 6.74, 1.22], "O20": [10.3, 7.32, 6.8], "O21": [0.78, 2.41, 7.95], "O22": [7.03, 9.34, 4.1], "O23": [3.74, 6.77, 4.85], "O24": [6.07, 3.58, 7.82], "O25": [4.7, 3.18, 0.64], "O26": [0.74, 2.7, 3.22], "O27": [9.84, 6.08, 9.46], "O28": [2.83, 9.12, 6.83], "O29": [0.33, 7.08, 0.6], "O30": [8.21, 10.33, 1.95], "O31": [8.21, 3.77, 2.57], "O32": [4.35, 1.87, 6.59], "O33": [9.52, 1.55, 1.7], "O34": [2.28, 6.34, 6.64], "O35": [9.49, 0.78, 10.05], "O36": [1.32, 7.17, 3.48], "O37": [3.7, 0.89, 0.93], "O38": [1.83, 5.41, 9.43], "O39": [3.73, 10.24, 10.18], "O40": [3.15, 4.97, 3.31], "O41": [10.23, 10.97, 6.58], "O42": [1.46, 1.49, 5.5], "O43": [0.58, 9.13, 5.17], "O44": [6.75, 1.93, 5.93], "O45": [3.51, 2.12, 3.72], "O46": [2.32, 4.02, 0.86], "O47": [6.95, 8.31, 8.52], "O48": [8.75, 9.08, 10.48], "O49": [0.47, 4.95, 4.96], "O50": [6.54, 6.06, 4.81], "O51": [5.69, 9.83, 1.75], "O52": [7.14, 3.56, 0.11], "O53": [5.52, 7.39, 3.0], "O54": [8.14, 7.61, 2.1], "O55": [1.34, 7.93, 8.83], "O56": [5.59, 1.83, 9.49], "O57": [9.43, 2.62, 5.8], "O58": [5.1, 4.12, 5.14], "O59": [5.49, 11.17, 4.68], "O60": [5.88, 7.73, 0.26], "O61": [5.42, 10.62, 7.65], "O62": [3.34, 3.02, 9.01], "O63": [6.24, 2.22, 3.41], "O64": [7.73, 0.83, 7.91], "O65": [9.6, 9.26, 8.29], "O66": [8.37, 7.79, 5.57], "O67": [8.86, 3.25, 8.81], "O68": [8.22, 0.63, 4.18], "O69": [10.38, 9.05, 2.5], "O70": [9.11, 6.4, 3.88], "O71": [7.87, 10.01, 6.6], "Ti72": [10.1, 7.09, 2.41], "Ti73": [6.88, 0.27, 3.06], "Ti74": [0.61, 5.41, 10.81], "Ti75": [2.98, 2.71, 10.76], "Ti76": [8.49, 1.1, 5.98], "Ti77": [5.48, 0.38, 0.22], "Ti78": [4.95, 5.67, 3.89], "Ti79": [7.42, 7.51, 3.91], "Ti80": [9.43, 6.11, 5.74], "Ti81": [3.8, 7.49, 6.71], "Ti82": [4.58, 8.16, 1.65], "Ti83": [1.9, 1.37, 3.67], "Ti84": [1.07, 6.27, 8.04], "Ti85": [3.83, 9.94, 8.34], "Ti86": [7.85, 9.9, 8.75], "Ti87": [0.51, 3.39, 6.18], "Ti88": [2.47, 10.56, 0.81], "Ti89": [1.44, 9.22, 3.44], "Ti90": [6.04, 1.59, 7.64], "Ti91": [1.59, 10.61, 6.23], "Ti92": [5.01, 2.14, 4.78], "Ti93": [0.11, 8.61, 9.93], "Ti94": [6.15, 4.94, 6.49], "Ti95": [5.8, 7.1, 9.22], "Ti96": [2.7, 2.28, 7.46], "Ti97": [3.92, 4.97, 1.14], "Ti98": [9.79, -0.08, 1.13], "Ti99": [6.17, 9.84, 5.77], "Ti100": [9.58, 9.05, 6.4], "Ti101": [9.91, 3.35, 2.09], "Ti102": [5.78, 3.96, 9.72], "Ti103": [6.61, 3.27, 1.87], "Ti104": [2.11, 5.84, 4.5], "Ti105": [8.69, 4.97, 8.52], "Ti106": [7.34, 8.94, 0.95], "Ti107": [10.29, 2.3, 9.58], "Br108": [6.76, 10.45, 10.22]}}, "gap_in_hse06_ev": 4.27, "gap_in_r2scan_ev": 3.01, "levels": [{"charges": "+1/0", "above_valence_edge_in_hse06_ev": 3.27, "below_conduction_edge_in_hse06_ev": 1.0, "above_valence_edge_in_r2scan_ev": 2.66, "notes_on_hse06": ["Here the spin changes on the atoms beside the Br, and hardly on the Br itself."]}, {"charges": "0/−1", "above_valence_edge_in_hse06_ev": 3.44, "below_conduction_edge_in_hse06_ev": 0.83, "notes_on_hse06": ["Here the spin changes on the atoms beside the Br, and hardly on the Br itself."]}], "vertical_levels": [{"from_charge": "+1", "to_charge": "0", "above_valence_edge_in_hse06_ev": 4.05, "below_conduction_edge_in_hse06_ev": 0.22}, {"from_charge": "0", "to_charge": "+1", "above_valence_edge_in_hse06_ev": 2.41, "below_conduction_edge_in_hse06_ev": 1.86}, {"from_charge": "−1", "to_charge": "0", "above_valence_edge_in_hse06_ev": 2.49, "below_conduction_edge_in_hse06_ev": 1.78}], "u_by_charge_in_hse06_ev": {"0": 0.17}, "states_in_hse06": [{"charge": "+1", "unpaired_electrons": 0, "lowest_of_the_charges_tried_at_fermi_levels": "below 3.27 eV", "formation_energy_in_r2scan_ev": 2.33, "correction_included_in_hse06_ev": 0.21, "bonds_of_the_added_Br": "Ti at 2.59, Ti at 2.65, Ti at 2.83, Ti at 2.83 Å", "unpaired_electrons_tried_in_either_method": [0], "starts": {"HSE06": 1, "r²SCAN": 7}, "largest_force_ev_per_angstrom": 0.024, "relaxed_positions_of_atoms_that_moved_over_0.15_angstrom": {"O2": [5.05, 5.49, 10.22], "O4": [6.4, 1.52, 1.84], "O5": [2.25, 3.3, 6.45], "O6": [2.46, 10.43, 4.29], "O7": [7.3, 5.96, 9.16], "O8": [0.64, 9.57, 0.08], "O9": [2.9, 9.09, 1.9], "O10": [5.32, 6.33, 7.38], "O11": [2.39, 11.37, 7.45], "O12": [0.99, 10.83, 2.33], "O13": [10.21, 5.15, 1.68], "O14": [5.39, 8.39, 5.81], "O15": [8.16, 5.36, 6.7], "O16": [10.93, 3.71, 10.68], "O17": [1.19, 1.05, -0.25], "O18": [10.47, 4.98, 7.36], "O19": [3.85, 6.57, 1.88], "O20": [10.51, 7.37, 6.6], "O21": [0.57, 2.33, 8.04], "O22": [7.28, 9.31, 4.17], "O23": [3.64, 7.02, 4.7], "O24": [6.48, 3.77, 7.85], "O25": [4.21, 3.05, 1.12], "O26": [1.25, 2.52, 2.3], "O27": [10.03, 6.42, 9.37], "O28": [2.77, 9.06, 6.62], "O29": [0.6, 7.03, 0.65], "O31": [8.66, 3.41, 2.95], "O32": [4.41, 2.08, 7.19], "O33": [9.46, 1.69, 0.99], "O34": [2.48, 6.21, 6.61], "O35": [9.29, 0.51, 9.75], "O36": [1.22, 7.05, 3.45], "O37": [3.3, 0.86, 1.07], "O38": [1.98, 5.47, 9.27], "O39": [3.18, 10.3, 9.86], "O40": [3.17, 4.83, 3.71], "O42": [1.1, 1.42, 4.9], "O43": [0.46, 9.22, 4.98], "O44": [6.57, 1.73, 6.08], "O45": [3.57, 1.97, 4.03], "O46": [2.38, 4.54, 0.9], "O47": [6.93, 8.63, 8.58], "O51": [5.81, 9.73, 2.01], "O52": [7.25, 3.87, 0.65], "O53": [5.67, 7.5, 3.14], "O56": [5.72, 2.58, 9.79], "O57": [9.32, 2.67, 5.93], "O58": [4.9, 4.25, 5.58], "O59": [5.61, 11.16, 4.58], "O60": [5.78, 7.84, 0.3], "O61": [5.1, 10.55, 7.34], "O62": [2.98, 2.83, 9.47], "O63": [6.18, 2.88, 3.96], "O64": [7.82, 1.02, 7.93], "O67": [8.78, 3.6, 9.22], "O69": [10.27, 8.85, 2.42], "Ti73": [6.87, -0.03, 3.1], "Ti74": [0.91, 5.51, 10.79], "Ti75": [2.32, 2.82, 11.12], "Ti77": [5.05, 1.54, 0.65], "Ti78": [4.87, 5.85, 3.78], "Ti81": [3.91, 7.56, 6.54], "Ti82": [4.64, 8.29, 1.79], "Ti83": [2.09, 1.22, 3.41], "Ti84": [1.24, 6.37, 7.97], "Ti85": [3.59, 9.91, 8.08], "Ti86": [8.21, 10.21, 8.75], "Ti88": [2.26, 10.44, 0.6], "Ti89": [1.34, 9.13, 3.27], "Ti90": [6.13, 1.94, 7.9], "Ti91": [1.45, 10.7, 5.91], "Ti92": [4.97, 2.39, 5.13], "Ti93": [0.05, 8.33, 9.87], "Ti94": [6.21, 5.09, 6.49], "Ti95": [5.88, 7.4, 9.1], "Ti96": [2.59, 2.19, 7.78], "Ti97": [4.2, 4.99, 1.09], "Ti98": [9.75, -0.18, 0.91], "Ti99": [6.11, 9.97, 5.9], "Ti101": [10.08, 3.24, 1.83], "Ti102": [6.47, 4.34, 9.83], "Ti103": [6.96, 3.34, 2.43], "Ti105": [8.9, 5.21, 8.5], "Ti106": [7.35, 8.83, 1.06], "Ti107": [10.1, 2.17, 9.63], "Br108": [6.0, 10.85, 10.06]}}, {"charge": "0", "unpaired_electrons": 1, "carriers": "on or beside the defect", "lowest_of_the_charges_tried_at_fermi_levels": "above 3.27 eV and below 3.44 eV", "formation_energy_in_r2scan_ev": 4.99, "bonds_of_the_added_Br": "Ti at 2.60, Ti at 2.65, Ti at 2.75, Ti at 2.93 Å", "atoms_with_most_spin": [{"atom": "Ti86", "spin": 0.84, "from_the_added_atom_angstrom": 2.6, "bonds": "O at 1.94, O at 2.02, O at 2.12, O at 2.12, O at 2.15, O at 2.19, Br at 2.65 Å"}], "unpaired_electrons_tried_in_either_method": [1], "starts": {"HSE06": 1, "r²SCAN": 7}, "largest_force_ev_per_angstrom": 0.014, "relaxed_positions_of_atoms_that_moved_over_0.15_angstrom": {"O1": [5.63, 4.83, 2.4], "O2": [5.11, 5.47, 10.23], "O4": [6.41, 1.56, 1.86], "O5": [2.27, 3.27, 6.45], "O6": [2.47, 10.43, 4.3], "O7": [7.34, 5.98, 9.16], "O8": [0.64, 9.59, 0.08], "O9": [2.9, 9.1, 1.9], "O10": [5.33, 6.33, 7.37], "O11": [2.37, 11.37, 7.47], "O12": [1.0, 10.85, 2.34], "O13": [10.22, 5.17, 1.68], "O14": [5.42, 8.39, 5.79], "O15": [8.17, 5.36, 6.68], "O16": [10.95, 3.73, 10.69], "O17": [1.19, 1.07, -0.23], "O18": [10.49, 4.99, 7.35], "O19": [3.9, 6.58, 1.88], "O20": [10.56, 7.36, 6.54], "O21": [0.56, 2.35, 8.06], "O22": [7.32, 9.32, 4.14], "O23": [3.62, 7.09, 4.67], "O24": [6.51, 3.78, 7.87], "O25": [4.21, 3.05, 1.14], "O26": [1.27, 2.55, 2.32], "O27": [10.06, 6.43, 9.35], "O28": [2.76, 9.05, 6.6], "O29": [0.61, 7.04, 0.64], "O30": [8.22, 10.4, 1.82], "O31": [8.69, 3.44, 3.01], "O32": [4.43, 2.05, 7.25], "O33": [9.47, 1.72, 1.05], "O34": [2.52, 6.2, 6.6], "O35": [9.3, 0.56, 9.8], "O36": [1.21, 7.07, 3.45], "O37": [3.31, 0.87, 1.08], "O38": [1.99, 5.47, 9.25], "O39": [3.18, 10.29, 9.87], "O40": [3.2, 4.87, 3.73], "O42": [1.1, 1.41, 4.91], "O43": [0.45, 9.24, 4.98], "O44": [6.54, 1.66, 6.1], "O45": [3.58, 1.97, 4.05], "O46": [2.4, 4.57, 0.9], "O47": [6.92, 8.6, 8.57], "O51": [5.79, 9.79, 1.97], "O52": [7.32, 3.92, 0.71], "O53": [5.69, 7.58, 3.12], "O55": [1.46, 8.04, 8.8], "O56": [5.79, 2.62, 9.85], "O57": [9.33, 2.68, 5.92], "O58": [4.9, 4.17, 5.69], "O59": [5.62, 11.15, 4.55], "O60": [5.79, 7.87, 0.29], "O61": [5.04, 10.52, 7.3], "O62": [2.99, 2.83, 9.49], "O63": [6.2, 2.91, 4.01], "O64": [7.91, 1.18, 7.92], "O65": [9.65, 9.06, 8.2], "O67": [8.77, 3.67, 9.26], "O68": [8.17, 0.77, 4.14], "O69": [10.27, 8.87, 2.41], "Ti73": [6.91, -0.01, 3.1], "Ti74": [0.92, 5.52, 10.78], "Ti75": [2.33, 2.83, 11.13], "Ti77": [5.07, 1.54, 0.67], "Ti78": [4.85, 5.96, 3.69], "Ti81": [3.95, 7.57, 6.52], "Ti82": [4.66, 8.36, 1.76], "Ti83": [2.1, 1.22, 3.42], "Ti84": [1.27, 6.39, 7.96], "Ti85": [3.55, 9.89, 8.09], "Ti86": [8.23, 10.25, 8.78], "Ti88": [2.26, 10.45, 0.61], "Ti89": [1.33, 9.13, 3.3], "Ti90": [6.22, 1.97, 7.94], "Ti91": [1.45, 10.69, 5.92], "Ti92": [4.97, 2.37, 5.18], "Ti93": [0.05, 8.36, 9.84], "Ti94": [6.21, 5.09, 6.48], "Ti95": [5.89, 7.39, 9.09], "Ti96": [2.64, 2.18, 7.79], "Ti97": [4.23, 4.98, 1.08], "Ti98": [9.77, -0.15, 0.93], "Ti99": [6.11, 10.0, 5.91], "Ti101": [10.09, 3.27, 1.86], "Ti102": [6.59, 4.34, 9.87], "Ti103": [6.98, 3.36, 2.49], "Ti105": [8.91, 5.24, 8.48], "Ti106": [7.38, 8.82, 1.05], "Ti107": [10.11, 2.21, 9.64], "Br108": [5.97, 10.9, 9.98]}}, {"charge": "−1", "unpaired_electrons": 2, "carriers": "on or beside the defect", "lowest_of_the_charges_tried_at_fermi_levels": "above 3.44 eV", "correction_included_in_hse06_ev": -0.14, "bonds_of_the_added_Br": "Ti at 2.58, Ti at 2.59, Ti at 2.74, Ti at 2.91 Å", "atoms_with_most_spin": [{"atom": "Ti77", "spin": 0.86, "from_the_added_atom_angstrom": 2.6, "bonds": "O at 1.88, O at 1.92, O at 1.97, O at 2.08, Br at 2.58 Å"}, {"atom": "Ti86", "spin": 0.84, "from_the_added_atom_angstrom": 2.6, "bonds": "O at 1.94, O at 2.03, O at 2.13, O at 2.13, O at 2.15, O at 2.17, Br at 2.59 Å"}], "other_minima": [{"uncorrected_energy_over_this_in_hse06_ev": 0.44, "unpaired_electrons": 2}, {"uncorrected_energy_over_this_in_hse06_ev": 1.09, "unpaired_electrons": 0, "carriers": "some trapped elsewhere in the film"}], "unpaired_electrons_tried_in_either_method": [0, 2], "starts": {"HSE06": 4, "r²SCAN": 14}, "largest_force_ev_per_angstrom": 0.032, "relaxed_positions_of_atoms_that_moved_over_0.15_angstrom": {"O1": [5.59, 4.76, 2.42], "O2": [5.12, 5.42, 10.24], "O4": [6.43, 1.54, 1.96], "O5": [2.25, 3.25, 6.47], "O6": [2.48, 10.42, 4.26], "O7": [7.33, 5.96, 9.17], "O8": [0.65, 9.57, 0.08], "O9": [2.88, 9.08, 1.89], "O10": [5.33, 6.33, 7.38], "O11": [2.35, 11.36, 7.46], "O12": [0.94, 10.82, 2.35], "O13": [10.17, 5.16, 1.67], "O14": [5.43, 8.4, 5.81], "O15": [8.16, 5.37, 6.68], "O16": [10.91, 3.72, 10.7], "O17": [1.15, 1.06, -0.21], "O18": [10.48, 4.98, 7.35], "O19": [3.92, 6.55, 1.89], "O20": [10.58, 7.35, 6.53], "O21": [0.53, 2.35, 8.08], "O22": [7.33, 9.3, 4.13], "O23": [3.61, 7.1, 4.68], "O24": [6.54, 3.77, 7.83], "O25": [4.12, 3.04, 1.13], "O26": [1.22, 2.55, 2.34], "O27": [10.05, 6.43, 9.34], "O28": [2.76, 9.03, 6.6], "O29": [0.58, 7.03, 0.64], "O31": [8.68, 3.4, 3.04], "O32": [4.43, 2.05, 7.27], "O33": [9.44, 1.7, 1.05], "O34": [2.52, 6.19, 6.61], "O35": [9.29, 0.53, 9.8], "O36": [1.19, 7.06, 3.45], "O37": [3.14, 0.9, 1.31], "O38": [1.96, 5.42, 9.24], "O39": [3.19, 10.37, 9.9], "O40": [3.18, 4.87, 3.74], "O42": [1.11, 1.39, 4.85], "O43": [0.44, 9.26, 4.97], "O44": [6.51, 1.55, 6.12], "O45": [3.6, 1.97, 4.06], "O46": [2.36, 4.6, 0.91], "O47": [6.93, 8.56, 8.56], "O50": [6.41, 5.99, 4.74], "O51": [5.76, 9.8, 1.94], "O52": [7.34, 3.92, 0.76], "O53": [5.67, 7.59, 3.12], "O55": [1.47, 8.03, 8.82], "O56": [5.82, 2.6, 9.83], "O57": [9.33, 2.67, 5.92], "O58": [4.85, 4.16, 5.74], "O59": [5.6, 11.11, 4.53], "O60": [5.78, 7.86, 0.28], "O61": [4.99, 10.49, 7.3], "O62": [2.98, 2.74, 9.52], "O63": [6.24, 2.96, 4.12], "O64": [7.94, 1.19, 7.92], "O65": [9.66, 9.05, 8.2], "O67": [8.74, 3.67, 9.28], "O69": [10.25, 8.84, 2.4], "Ti73": [6.91, 0.0, 3.1], "Ti74": [0.89, 5.5, 10.78], "Ti75": [2.31, 2.83, 11.2], "Ti77": [5.05, 1.42, 0.68], "Ti78": [4.82, 5.96, 3.65], "Ti81": [3.95, 7.58, 6.51], "Ti82": [4.64, 8.33, 1.75], "Ti83": [2.19, 1.2, 3.33], "Ti84": [1.27, 6.38, 7.96], "Ti85": [3.52, 9.87, 8.11], "Ti86": [8.25, 10.25, 8.78], "Ti87": [0.44, 3.34, 6.31], "Ti88": [2.25, 10.48, 0.64], "Ti89": [1.31, 9.12, 3.29], "Ti90": [6.23, 1.98, 7.97], "Ti91": [1.44, 10.74, 5.87], "Ti92": [4.98, 2.37, 5.22], "Ti93": [0.05, 8.35, 9.85], "Ti94": [6.19, 5.09, 6.46], "Ti95": [5.89, 7.37, 9.09], "Ti96": [2.64, 2.15, 7.82], "Ti97": [4.22, 4.91, 1.06], "Ti98": [9.75, -0.18, 0.93], "Ti99": [6.11, 10.03, 5.93], "Ti101": [10.04, 3.25, 1.87], "Ti102": [6.62, 4.28, 9.91], "Ti103": [6.95, 3.3, 2.53], "Ti104": [2.12, 5.87, 4.66], "Ti105": [8.89, 5.24, 8.48], "Ti106": [7.37, 8.81, 1.05], "Ti107": [10.1, 2.19, 9.66], "Br108": [6.01, 10.87, 9.95]}}]}